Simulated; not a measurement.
{"formula": "LiTlZnS2", "space_group": "I-4m2", "property": "relaxed structure and formation energy", "method": {"name": "r²SCAN", "program": "our DFT code", "known_error": "On compounds other than oxides and halides in our tests, it missed measured formation enthalpies by 0.06 eV per atom and volumes by 1.6% on average. Its competing phases and elements may have used any of our builds. Put on one zero, their energies agreed within 0.13 meV per atom in nine of ten, but about one magnetic run in fifty ended in another state."}, "notes": ["A learned potential took the relaxation's first steps, and DFT finished it. No distortion of lower symmetry was looked for, except any that an order of spins or orbitals brings, so the crystal may be unstable against one.", "The values with spin–orbit coupling rest on a further run, with no atom moved. All the others leave it out. In our tests on six compounds, our DFT code and VASP differed by 0.01 eV per atom on average in the coupling's effect on the formation energy.", "The hull is built from a list of measured and predicted phases of these elements, in the same method. Most of those were relaxed by a learned potential and then loosely by DFT, which in a few left the potential's cell as it was.", "Without spin–orbit coupling, which lowers free atoms of Tl, Pb, Bi and Po, the cohesive energy is too high.", "The formation energy is relative to bcc Li, hcp Tl, hcp Zn and orthorhombic S₈.", "Our list of phases has no other structure of this formula, so none was compared.", "The gap in r²SCAN is typically 20 to 30% too narrow, by our tests.", "With spin–orbit coupling a gap in r²SCAN is usually too narrow, so it needn't be nearer the real one than the gap without."], "values": {"formation_energy_eV_per_atom": -0.941, "energy_above_hull_meV_per_atom": 36, "cohesive_energy_eV_per_atom": 3.15, "band_gap_eV": 2.19, "gap_is_direct": true, "least_direct_gap_eV": 2.19, "density_g_per_cm3": 5.46, "volume_Å3_per_atom": 20.73, "magnetic_order": "none", "formation_energy_with_spin_orbit_eV_per_atom": -0.907, "band_gap_with_spin_orbit_eV": 1.87, "least_direct_gap_with_spin_orbit_eV": 2.06, "dimensions_of_bonding": 3, "is_polar": false, "nearest_neighbours_Å": {"Li–S": 2.38, "Zn–S": 2.38, "Tl–S": 3.43}, "neighbours": {"Li": "4 S at 2.38 Å and 4 Zn at 2.79 Å [LiS₄ tetrahedron]", "Tl": "8 S at 3.43 Å [TlS₈ cube]", "Zn": "4 S at 2.38 Å and 4 Li at 2.79 Å [ZnS₄ tetrahedron]", "S": "2 Li at 2.38 Å, 2 Zn at 2.38 Å and 4 Tl at 3.43 Å"}, "shortest_distances_of_other_pairs_Å": {"Li–Tl": 3.86, "Tl–Zn": 3.86, "Li–Li": 3.95, "Tl–Tl": 3.95, "Zn–Zn": 3.95}, "lowest_mixture_of_other_formulas": [{"formula": "ZnS", "space_group": "F-43m", "share_of_atoms": 0.4, "formation_energy_eV_per_atom": -0.982, "structure_is_from": "the Materials Project"}, {"formula": "Li2S", "space_group": "Fm-3m", "share_of_atoms": 0.3, "formation_energy_eV_per_atom": -1.511, "structure_is_from": "the Materials Project"}, {"formula": "Tl2S", "space_group": "P3", "share_of_atoms": 0.3, "formation_energy_eV_per_atom": -0.436, "structure_is_from": "the Materials Project"}], "energy_above_that_mixture_meV_per_atom": 36}, "structure": {"cell": {"a": 3.95, "c": 13.284}, "sites": [["Li", "2a", 0, 0, 0], ["Tl", "2c", 0, 0.5, 0.25], ["Zn", "2b", 0, 0, 0.5], ["S", "4f", 0, 0.5, 0.6005]], "relaxed_in": "r²SCAN", "before_relaxation": {"source": "a calculated one, made by putting other elements into a structure from the Materials Project or the Crystallography Open Database and relaxing it with the learned potential PET-OMat", "space_group": "I-4m2", "cell": {"a": 3.985, "c": 13.398}, "sites": [["Li", "2a", 0, 0, 0], ["Tl", "2c", 0, 0.5, 0.25], ["Zn", "2b", 0, 0, 0.5], ["S", "4f", 0, 0.5, 0.6005]]}}, "notes_on_the_results": {"notes": ["Through its 4 S, Li shares edges with 4 Tl and 4 Zn, and corners with 4 Li (Li–S–Li 112°) and 8 Tl. Through its 8 S, Tl shares faces with 4 Tl, edges with 4 Li, 4 Tl and 4 Zn, and corners with 8 Li and 8 Zn. Through its 4 S, Zn shares edges with 4 Li and 4 Tl, and corners with 8 Tl and 4 Zn (Zn–S–Zn 112°).", "No moments survive from a start with parallel spins.", "The band gap is direct, at the zone-boundary point k = (0, 0, 1). Here k is in the reciprocal axes of the conventional cell."]}, "run_times": {"relaxation_and_ground_state": ["The learned potential PET-MAD, first guess at the structure, which DFT may not use (5 atoms): 10 s on 4 vCPUs (AMD EPYC).", "Our DFT code, r²SCAN single point, 2 runs (5 atoms): 3 s (75 k-points) and 9 s (100 k-points, spin-polarised) on 4 vCPUs (Intel Xeon).", "Our DFT code, r²SCAN relaxation, 2 runs (5 atoms): 6 s (400 k-points, 2 steps) and 9 s (100 k-points, 6 steps) on 4 vCPUs.", "Our DFT code, r²SCAN single point with band energies, 2 runs (5 atoms, 100 k-points): 3 s (bands at 9 k-points) and 8 s (bands at 60 k-points) on 4 vCPUs.", "Our DFT code, r²SCAN+SOC single point with band energies, 2 runs (5 atoms, 75 k-points): 8 s (with a search for the band edges over many further k-points) and 20 s (bands at 9 k-points) on 4 vCPUs.", "Together these used 5.1 vCPU-minutes."]}}